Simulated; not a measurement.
{"property": "capture of carriers at a defect's level", "host": "orthorhombic Si₂N₂O", "formula": "Si2N2O", "space_group": "Cmc2_1", "defect": "a vacancy of O", "symbol": "v_O", "level": "(0/-1)", "series": ["Capture at the levels of v_O in orthorhombic Si₂N₂O", "Capture at the (0/-1) level of v_O in orthorhombic Si₂N₂O, alone and with a neighbouring defect", "Capture at the (0/-1) level of defects on a site of O in orthorhombic Si₂N₂O", "Capture at the (0/-1) level of a vacancy on an anion's site, in several hosts"], "method": "Every value is calculated by DFT, and not measured, in our plane-wave PAW DFT code. Each is under its method's name: the screened hybrid HSE06; DD-r²SCAN, which is r²SCAN with a share of 1/ε∞ = 0.311 of unscreened exact exchange; the middle-range hybrid HISS; or plain r²SCAN, whose gap is too narrow. The cell has 160 sites, on r²SCAN's lattice, with one mean-value k-point and smooth cutoffs centred on 510 eV (HSE06 and HISS) and 540 eV (DD-r²SCAN and r²SCAN). Each charge's start came from a search of many sites, shapes and spins in r²SCAN and HSE06, on an earlier build. HSE06 relaxed those starts. To find two states that a downhill path joins, one charge's structure is then given the other charge and relaxed. Each method relaxed both states at those spins, and followed each along the line through the minima, with closed shells kept unpolarised. Lower electronic states were searched for at both minima's structures, and not at the other points. The points take a looser SCF tolerance than the default, which moved a test's energy by under 0.2 meV. Where the carrier leaves its orbital on the defect, the difference of the two curves is extended as a straight line. Levels have Kumagai and Oba's correction (Phys. Rev. B 89, 195205), and count from that method's own band edges. The ions beyond the cell are added, as a second vibration that a point charge displaces, to the relaxation energies, Huang–Rhys factors, light, barriers and cross-sections. Cross-sections follow Alkauskas, Yan and Van de Walle (Phys. Rev. B 90, 075202), on each method's anharmonic curves. All take HSE06's electron–phonon coupling with the bands within 26 meV of the edge, uncorrected for the cell's charge, and a point charge's Sommerfeld factor at HSE06's harmonic mean mass. That analysis is by our own code. There is no spin–orbit coupling, dispersion term, vibrational entropy or narrowing of the gap by vibrations.", "lab_check": {"result": "This kind missed most of the marks that were set before it was compared with measurements. Only its levels passed. The figures are HSE06's, mostly for Si, Ge and GaN, and no gate oxide or silicon nitride was checked.", "levels": "Passed in HSE06 and DD-r²SCAN, and missed in the other two. 55 of 57 were found, and missed by 0.13 eV on average (10% of the gap), and by up to 0.67. DD-r²SCAN's missed by 0.13, HISS's by 0.18 and r²SCAN's by 0.28. Differences within a host missed by 0.14 eV, which is 90% of their mean size, though those over 0.2 eV had the right sign in 93% of pairs. The only three in oxides (Ga₂O₃ and ZnO) were all about 0.4 eV too shallow (34 to 71% of their depth). HSE06's gaps of GaN and AlN are 8% too narrow, and the other hybrids' 5 to 16% too wide. Oxides' gaps may be further off.", "relaxation_energies": "Missed. 20 were too large by 0.17 eV on average (53% of the measured mean), as an offset and not a factor, and the other hybrids' were larger still. In GaN about 0.07 eV of that comes from how the measured ones are defined. Changes within a host were good to 28%, and those over 0.1 eV had the right sign in 96% of pairs. Ten phonon energies were 37% too low, largely as they leave out the ions beyond the cell.", "light": "Missed. All 16 energies were too low, by 0.45 eV on average (17%; DD-r²SCAN's missed by 12% and HISS's by 11%) and by up to 1.3 in ZnO, though changes over 0.2 eV within a host all had the right sign. Ten widths in GaN were within 11% on average, but their order was unreliable.", "cross_sections": "Missed badly. 30 of 44 got a value. The 16 that release under three times their relaxation energy were off by a median factor of 10, and by up to 10⁵. The other 14 were off by a median factor of about 6,000, and by up to 10¹⁰ or more, nearly all too low, as were all 7 at attractive centres.", "barriers": "Missed. The cross-sections' own had a value for only 11, which missed by 0.02 eV on average, or as much as their size. Of the 16 classical barriers on the curves, 8 were under 0.1 eV, and the rest were 0.12 to 2.3 eV. So a high barrier or a small cross-section here doesn't show that the real capture is slow."}, "known_error": "A random sample, of 69 levels of 25 defects, was repeated in HSE06 in a cell about twice as large, at one k-point. In gaps over 2 eV the levels moved by 0.3% of the gap on average, the relaxation energies by 1.5% of their mean and the barriers by 5% of theirs. In narrower gaps those were 1.3%, 7% and 27%, the last mostly in a few cases. Cross-sections typically moved under twofold, but at worst by over 10⁵ (in Ge). By the later, fuller set of those repeats, about one in nine distances between the minima, and one in seven Huang–Rhys factors, moved by 10% or more. Searching 26 crossings in all coordinates changed their barriers by about 20% of their mean, and lowered 5 by over 0.1 eV. In a small cell, VASP's HSE06 repeated 172 sums of the two relaxation energies to 0.3% of their mean in the wider gaps, and to 0.5% in the narrower. In one more it ended in another electronic state, and was 55% higher. A barrier that rests on an extended curve is rough. Searching 61 defects again, with three times the random moves, found a lower state at 7 of their 183 stable charges (4%).", "definitions": "Q is the mass-weighted distance along the straight line from the higher charge's minimum (x = 0) to the lower's (x = 1). A charge's relaxation energy is its energy at the other's structure above its own minimum. Its phonon energy is from the cell's curvature along Q about that minimum, and its Huang–Rhys factor counts the phonons in its relaxation. A barrier on the curves is the least classical energy at which the two states meet, with the carrier at its band's edge. Tunnelling or a crossing off the line can make a real activation energy far lower, and a repulsive centre's field adds to it. Marcus's is (released − λ)²/4λ, for the mean relaxation energy λ, where the two are within twofold. A capture is inverted if it releases more than the final charge's relaxation energy. Light's energies are vertical ones, between the level and that band's edge. They're given where they lie in the gap and both charges keep the carrier on the defect, and don't show that it glows. A width is at half height, for a Gaussian. It takes one vibration along the line for all those in the cell, and so is narrower than they would give wherever soft and stiff ones both take part. A cross-section is for direct capture by many phonons alone, into one final structure, and is the coefficient over √(3kT/m), with the density-of-states mass. It leaves out capture through excited or hydrogen-like states, other vibrations, Auger capture and light, so a real one can be far larger. The carrier is taken to be in its band, though many oxides trap holes by themselves. A host's atom between the sites, with an empty site beside it, has sometimes just swung aside by about 1 Å, with its bonds whole. A small v is a vacancy.", "band_gap_eV": {"HSE06": 6.6, "DD-r²SCAN": 8.05, "HISS": 7.43, "r²SCAN": 5.63}, "level_above_valence_band_eV": {"HSE06": 5.73, "DD-r²SCAN": 6.68, "HISS": 6.4, "r²SCAN": 5.02}, "distance_between_the_minima_u½Å": {"HSE06": 1.34, "DD-r²SCAN": 1.59, "HISS": 1.49, "r²SCAN": 1.4}, "longest_move_of_an_atom_Å": {"HSE06": 0.15, "DD-r²SCAN": 0.19, "HISS": 0.18, "r²SCAN": 0.17}, "part_of_each_relaxation_energy_from_ions_beyond_the_cell_eV": 0.24, "states": [{"charge": 0, "net_spin_μB": 0, "structure_in_HSE06": "A 2-fold site of O is empty. Of the host's other atoms, these have drawn together: Si–Si from 3.14 to 2.62 Å.", "relaxation_energy_eV": {"HSE06": 1.03, "DD-r²SCAN": 1.18, "HISS": 1.15, "r²SCAN": 1.04}, "phonon_energy_meV": {"HSE06": 59, "DD-r²SCAN": 56, "HISS": 58, "r²SCAN": 58}, "Huang_Rhys_factor": {"HSE06": 15.0, "DD-r²SCAN": 19.0, "HISS": 17.0, "r²SCAN": 16.0}}, {"charge": -1, "net_spin_μB": 1, "structure_in_HSE06": "A 2-fold site of O is empty. Of the host's other atoms, these have drawn together: Si–Si from 3.14 to 2.39 Å.", "relaxation_energy_eV": {"HSE06": 0.95, "DD-r²SCAN": 1.03, "HISS": 1.02, "r²SCAN": 0.92}, "phonon_energy_meV": {"HSE06": 61, "DD-r²SCAN": 55, "HISS": 57, "r²SCAN": 58}, "Huang_Rhys_factor": {"HSE06": 14.0, "DD-r²SCAN": 16.0, "HISS": 15.0, "r²SCAN": 14.0}}], "electron_capture": {"reaction": "v_O(0) + e⁻ → v_O(-1)", "centre": "neutral", "energy_released_eV": {"HSE06": 0.87, "DD-r²SCAN": 1.37, "HISS": 1.03, "r²SCAN": 0.61}, "barrier_rests_on_an_extended_curve_in": "DD-r²SCAN", "barrier_on_the_curves_eV": {"HSE06": 0.0, "DD-r²SCAN": 0.04, "HISS": 0.0, "r²SCAN": 0.03}, "Marcus's_barrier_eV": {"HSE06": 0.0, "DD-r²SCAN": 0.02, "HISS": 0.0, "r²SCAN": 0.04}, "emitted_light_eV": {"DD-r²SCAN": 0.34}, "absorbed_light_that_frees_the_carrier_eV": {"HSE06": 1.9, "DD-r²SCAN": 2.55, "HISS": 2.17, "r²SCAN": 1.65}, "direct_multiphonon_cross_section_at_300_K_cm²": {"HSE06": 4.3e-16, "DD-r²SCAN": 3.4e-16, "HISS": 5.9e-16, "r²SCAN": 2.1e-16}, "its_range_among_the_hybrids_in_decades": 0.2, "in_HSE06": {"coupling_eV_per_u½Å": 0.013, "coupling_taken_at": "v_O(-1)", "Sommerfeld_factor_at_300_K": 1.0, "coefficient_at_300_K_cm³_per_s": 7.5e-09, "cross_section_cm²": {"150 K": 6.5e-16, "450 K": 3.2e-16}, "its_activation_energy_near_300_K_eV": -0.02}}, "hole_capture": {"reaction": "v_O(-1) + h⁺ → v_O(0)", "centre": "attractive", "energy_released_eV": {"HSE06": 5.73, "DD-r²SCAN": 6.68, "HISS": 6.4, "r²SCAN": 5.02}, "barrier_on_the_curves_eV": {"HSE06": "over 2.5", "DD-r²SCAN": "over 2.5", "HISS": "over 2.5", "r²SCAN": "over 2.5"}, "Marcus's_barrier_eV": {"HSE06": "over 2.5", "DD-r²SCAN": "over 2.5", "HISS": "over 2.5", "r²SCAN": "over 2.5"}, "emitted_light_eV": {"HSE06": 4.7, "DD-r²SCAN": 5.5, "HISS": 5.25, "r²SCAN": 3.98}, "its_width_at_0_K_eV": {"HSE06": 0.67, "DD-r²SCAN": 0.69, "HISS": 0.69, "r²SCAN": 0.67}, "absorbed_light_that_frees_the_carrier_eV": {"DD-r²SCAN": 7.71, "HISS": 7.42}, "doubts_on_the_cross_section": "In HSE06 the capture releases over three times its relaxation energy, where one vibration gives far too little, and other routes usually take over. An attractive centre often captures much faster through its hydrogen-like states.", "direct_multiphonon_cross_section_at_300_K_cm²": {"HSE06": "under 1e-24", "DD-r²SCAN": "under 1e-24", "HISS": "under 1e-24", "r²SCAN": "under 1e-24"}, "in_HSE06": {"coupling_eV_per_u½Å": 0.013, "coupling_taken_at": "v_O(0)", "Sommerfeld_factor_at_300_K": 41.0}}, "agreement_between_methods": {"the_level_lies": {"in the gap's upper half": "HSE06, DD-r²SCAN, HISS and r²SCAN"}, "the_lower_barrier_on_the_curves_is": {"the electron's": "HSE06, DD-r²SCAN, HISS and r²SCAN"}, "the_electron's_capture_is": {"not inverted": "HSE06 and r²SCAN", "inverted": "DD-r²SCAN and HISS"}, "the_hole's_capture_is": {"inverted": "HSE06, DD-r²SCAN, HISS and r²SCAN"}, "range_of_λ_among_the_hybrids_as_percent_of_its_mean": 11}, "atoms_in_HSE06": {"orbital_that_takes_the_carrier": "By Löwdin's projections at x = 0.5 and one k-point, which can make like atoms differ, it has 29% on Si1 (mostly p), 26% on Si2 (mostly p), 6% on N4 (mostly p) and 6% on N3 (mostly s), and 2% on the half of the atoms that is furthest from the defect.", "bonds_and_near_distances_that_change_most_Å_from_0_to_-1": ["Si2–Si1 2.624 → 2.395", "Si1–N3 1.750 → 1.846", "Si2–N4 1.751 → 1.821", "N1–Si1 1.762 → 1.793", "Si2–N2 1.761 → 1.792", "N5–Si3 1.719 → 1.748"], "shortest_distances_between_a_vacancy's_neighbours_Å": ["Si–Si 2.62 → 2.39 (3.14 in the perfect crystal)"], "columns": "atom | place at x = 0, in Å from the defect's middle | move to x = 1, in Å | moments at x = 0 and 1, in μB | Bader charges likewise", "nearest_atoms": ["Si1 | 1.31 0.35 -0.26 | -0.12 -0.01 0.09 | 0.00 0.27 | 2.38 2.08", "Si2 | -1.31 0.35 -0.26 | 0.11 -0.02 0.02 | 0.00 0.23 | 2.38 2.12", "N1 | 2.28 -0.91 0.51 | -0.01 -0.01 0.01 | 0.00 0.02 | -2.38 -2.39", "N2 | -1.86 1.84 0.50 | 0.04 0.01 -0.02 | 0.00 0.02 | -2.38 -2.40", "N3 | 1.85 0.47 -1.92 | 0.01 0.01 0.04 | 0.00 0.03 | -2.38 -2.38", "N4 | -1.85 0.47 -1.92 | -0.05 0.02 0.00 | 0.00 0.04 | -2.38 -2.39", "Si3 | 1.56 2.00 2.19 | -0.04 -0.03 -0.02 | 0.00 0.06 | 3.23 3.22", "O1 | 0.00 2.33 2.48 | 0.00 0.06 0.08 | 0.00 0.03 | -1.69 -1.71", "N5 | 2.50 3.23 2.93 | -0.01 -0.01 -0.01 | 0.00 0.00 | -2.39 -2.39"]}, "curves_in_HSE06": {"columns": "x | Q in u½Å | the cell's energy in eV above its own minimum, of v_O(0) | of v_O(-1). Brackets mark a point that the curve leaves out, as one charge's electrons are changing their state there or before it, and a dash one that wasn't obtained.", "points": ["-1.90 | -2.55 | 2.593 | –", "-1.38 | -1.86 | 1.394 | –", "-0.90 | -1.20 | 0.594 | –", "-0.43 | -0.57 | 0.136 | (1.293)", "0.00 | 0.00 | 0.000 | 0.711", "0.25 | 0.34 | 0.048 | 0.414", "0.50 | 0.67 | 0.193 | 0.189", "0.75 | 1.01 | 0.439 | 0.049", "1.00 | 1.34 | 0.789 | 0.000", "1.43 | 1.92 | 1.637 | 0.152", "1.84 | 2.48 | 2.787 | 0.616", "2.25 | 3.03 | 4.258 | 1.418", "2.67 | 3.58 | 6.115 | 2.621"]}, "host_crystal": {"primitive_cell_Å": ["0.0000 0.0000 4.8559", "4.4423 2.7505 0.0000", "-4.4423 2.7505 0.0000"], "supercell_matrix": [[-2, 2, 1], [-2, -2, -1], [0, -2, 1]], "nearest_image_Å": 13.5, "means_over_directions_in_r²SCAN": {"optical_permittivity": 3.21, "static_permittivity": 5.98, "mean_longitudinal_optical_phonon_meV": 130}, "masses_of_one_band_and_valley_in_HSE06": {"electron": {"density_of_states": 0.46, "harmonic_mean": 0.46}, "hole": {"density_of_states": 2.3, "harmonic_mean": 2.3}}}, "run_times": ["HSE06 relaxation and search for lower electronic states in our DFT code, 3 runs (159 atoms): 17 to 28 s each on one H200.", "HSE06 in our DFT code: both charges' relaxations, the points of both curves, and the searches for lower electronic states (159 atoms): 169 s on one H200.", "HSE06 relaxation of the perfect supercell, and band edges in the primitive cell, in our DFT code (160 atoms): 15 s on one H200.", "HSE06 electron–phonon couplings with the band edges in our DFT code (159 atoms): 108 s on one H200.", "DD-r²SCAN in our DFT code: both charges' relaxations, the points of both curves, and the searches for lower electronic states (159 atoms): 167 s on one H200.", "DD-r²SCAN relaxation of the perfect supercell, and band edges in the primitive cell, in our DFT code (160 atoms): 26 s on one H200.", "HISS in our DFT code: both charges' relaxations, the points of both curves, and the searches for lower electronic states (159 atoms): 173 s on one H200.", "HISS relaxation of the perfect supercell, and band edges in the primitive cell, in our DFT code (160 atoms): 36 s on one H200.", "r²SCAN in our DFT code: both charges' relaxations, the points of both curves, and the searches for lower electronic states (159 atoms): 1,177 s on 32 vCPUs (Intel Xeon).", "r²SCAN relaxation of the perfect supercell, and band edges in the primitive cell, in our DFT code (160 atoms): 18 s on 32 vCPUs (AMD EPYC)."]}